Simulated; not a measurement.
{"series": "A free film of monoclinic (P2₁/c) Hf0.5Zr0.5O2 with (-111) faces, at its crystal's own lattice, with 4 × (H2O taken up) on each face of the cell", "what_changes": "the thickness", "about": "These values are gathered from the members' own records, and the series may have further members that aren't given here. A pair of members is compared in the methods that have both. The methods disagree on it if two put it in opposite orders, each by more than any stated margin, and it's otherwise too close to tell if one is within that margin. Signs are counted likewise. A percentage is null where the mean size is within the margin. Agreement between methods doesn't show that they're right.", "quantities": [{"quantity": "the mean surface energy of its two faces, against free H2O at 0 K, in J/m²", "methods_and_checks": ["Single points, in VASP unless another code is named, on r²SCAN+rVV10 structures that the learned potential PET-MAD searched, at 0 K with static nuclei. One-shot HSE06 is HSE06's energy and levels on r²SCAN+rVV10's orbitals, without self-consistency. r²SCAN+rVV10's adsorption energies of water, with no vibrations, against 10 heats measured on oxides' powders: 39% off on average (our mark is 25%), and 10 are too large in size; the changes between them are 59% off (mark 50%), and 26 of 33 go the right way. This missed our marks. r²SCAN+rVV10's adsorption energies of water and ammonia, with no vibrations, against 6 from thermal desorption off single faces of TiO2 and MgO: 24% off on average (our mark is 25%), and 5 are too large in size; the changes between them are 40% off (mark 50%), and 6 of 6 go the right way. This met our marks. r²SCAN+rVV10's surface energies with water, against 7 measured on powders: 62% off on average (our mark is 25%), and 0 are too large in size; the changes between them are 92% off (mark 50%), and 13 of 17 go the right way. This missed our marks. A search with twice the effort, from another seed, found a lower form, by over 0.02 J/m², in 3 of 34 films with an ending or moved ions that keep their phase. The largest gain was 0.09 J/m², or 8% of their mean surface energy. The records give the forms so found, but a film with no such start may have missed as much."], "members": [{"member": "2 layers", "note": "Some of its molecules are on no cation, and its levels depend on how those are turned, so they aren't compared.", "r²SCAN+rVV10": -0.4, "r²SCAN": -0.418, "PBEsol": -0.503, "LDA": -0.816, "one-shot HSE06": -0.296, "HSE06": -0.305}, {"member": "3 layers", "note": "Some of its molecules are on no cation, and its levels depend on how those are turned, so they aren't compared.", "r²SCAN+rVV10": -0.398, "r²SCAN": -0.422, "PBEsol": -0.512, "LDA": -0.832, "one-shot HSE06": -0.298, "HSE06": -0.306}, {"member": "5 layers", "note": "Some of its molecules are on no cation, and its levels depend on how those are turned, so they aren't compared.", "r²SCAN+rVV10": -0.398, "r²SCAN": -0.424, "PBEsol": -0.513, "LDA": -0.832, "one-shot HSE06": -0.299}, {"member": "8 layers", "note": "Some of its molecules are on no cation, and its levels depend on how those are turned, so they aren't compared.", "r²SCAN+rVV10": -0.398, "r²SCAN": -0.426, "PBEsol": -0.515, "LDA": -0.834, "one-shot HSE06": -0.303}], "agreement": {"margin": 0.02, "all methods": {"on_each_member's_sign": {"agree": 4, "disagree": 0}, "on_each_pair's_order": {"agree": 0, "disagree": 0, "too_close_to_tell": 6}}, "r²SCAN against r²SCAN+rVV10": {"on_each_member's_sign": {"agree": 4, "disagree": 0}, "on_each_pair's_order": {"agree": 0, "disagree": 0, "too_close_to_tell": 6}, "mean_difference": -0.024, "mean_absolute_difference_as_percent_of_the_mean_size": 6.0, "mean_absolute_difference_in_changes_between_members_as_percent_of_their_mean_size": null}, "PBEsol against r²SCAN+rVV10": {"on_each_member's_sign": {"agree": 4, "disagree": 0}, "on_each_pair's_order": {"agree": 0, "disagree": 0, "too_close_to_tell": 6}, "mean_difference": -0.112, "mean_absolute_difference_as_percent_of_the_mean_size": 28.2, "mean_absolute_difference_in_changes_between_members_as_percent_of_their_mean_size": null}, "LDA against r²SCAN+rVV10": {"on_each_member's_sign": {"agree": 4, "disagree": 0}, "on_each_pair's_order": {"agree": 0, "disagree": 0, "too_close_to_tell": 6}, "mean_difference": -0.43, "mean_absolute_difference_as_percent_of_the_mean_size": 107.9, "mean_absolute_difference_in_changes_between_members_as_percent_of_their_mean_size": null}, "one-shot HSE06 against r²SCAN+rVV10": {"on_each_member's_sign": {"agree": 4, "disagree": 0}, "on_each_pair's_order": {"agree": 0, "disagree": 0, "too_close_to_tell": 6}, "mean_difference": 0.0995, "mean_absolute_difference_as_percent_of_the_mean_size": 25.0, "mean_absolute_difference_in_changes_between_members_as_percent_of_their_mean_size": null}, "HSE06 against r²SCAN+rVV10": {"on_each_member's_sign": {"agree": 2, "disagree": 0}, "on_each_pair's_order": {"agree": 0, "disagree": 0, "too_close_to_tell": 1}, "mean_difference": 0.0935, "mean_absolute_difference_as_percent_of_the_mean_size": 23.4, "mean_absolute_difference_in_changes_between_members_as_percent_of_their_mean_size": null}}}, {"quantity": "the film's energy over the compound's usual crystal, against free H2O at 0 K, in meV per cation", "methods_and_checks": ["Single points, in VASP unless another code is named, on r²SCAN+rVV10 structures that the learned potential PET-MAD searched, at 0 K with static nuclei. One-shot HSE06 is HSE06's energy and levels on r²SCAN+rVV10's orbitals, without self-consistency. r²SCAN+rVV10's adsorption energies of water, with no vibrations, against 10 heats measured on oxides' powders: 39% off on average (our mark is 25%), and 10 are too large in size; the changes between them are 59% off (mark 50%), and 26 of 33 go the right way. This missed our marks. r²SCAN+rVV10's adsorption energies of water and ammonia, with no vibrations, against 6 from thermal desorption off single faces of TiO2 and MgO: 24% off on average (our mark is 25%), and 5 are too large in size; the changes between them are 40% off (mark 50%), and 6 of 6 go the right way. This met our marks. r²SCAN+rVV10's surface energies with water, against 7 measured on powders: 62% off on average (our mark is 25%), and 0 are too large in size; the changes between them are 92% off (mark 50%), and 13 of 17 go the right way. This missed our marks. A search with twice the effort, from another seed, found a lower form, by over 0.02 J/m², in 3 of 34 films with an ending or moved ions that keep their phase. The largest gain was 0.09 J/m², or 8% of their mean surface energy. The records give the forms so found, but a film with no such start may have missed as much."], "members": [{"member": "2 layers", "note": "Some of its molecules are on no cation, and its levels depend on how those are turned, so they aren't compared.", "r²SCAN+rVV10": -274.1, "r²SCAN": -286.9, "PBEsol": -345.3, "LDA": -559.6, "one-shot HSE06": -203.3, "HSE06": -208.9}, {"member": "3 layers", "note": "Some of its molecules are on no cation, and its levels depend on how those are turned, so they aren't compared.", "r²SCAN+rVV10": -182.3, "r²SCAN": -193.1, "PBEsol": -234.3, "LDA": -380.3, "one-shot HSE06": -136.4, "HSE06": -140.1}, {"member": "5 layers", "note": "Some of its molecules are on no cation, and its levels depend on how those are turned, so they aren't compared.", "r²SCAN+rVV10": -109.1, "r²SCAN": -116.4, "PBEsol": -140.9, "LDA": -228.4, "one-shot HSE06": -82.1}, {"member": "8 layers", "note": "Some of its molecules are on no cation, and its levels depend on how those are turned, so they aren't compared.", "r²SCAN+rVV10": -68.3, "r²SCAN": -73.1, "PBEsol": -88.4, "LDA": -143.1, "one-shot HSE06": -52.0}], "agreement": {"margin": 3.0, "all methods": {"on_each_member's_sign": {"agree": 4, "disagree": 0}, "on_each_pair's_order": {"agree": 6, "disagree": 0}}, "r²SCAN against r²SCAN+rVV10": {"on_each_member's_sign": {"agree": 4, "disagree": 0}, "on_each_pair's_order": {"agree": 6, "disagree": 0}, "mean_difference": -8.92, "mean_absolute_difference_as_percent_of_the_mean_size": 5.6, "mean_absolute_difference_in_changes_between_members_as_percent_of_their_mean_size": 4.0}, "PBEsol against r²SCAN+rVV10": {"on_each_member's_sign": {"agree": 4, "disagree": 0}, "on_each_pair's_order": {"agree": 6, "disagree": 0}, "mean_difference": -43.8, "mean_absolute_difference_as_percent_of_the_mean_size": 27.6, "mean_absolute_difference_in_changes_between_members_as_percent_of_their_mean_size": 25.1}, "LDA against r²SCAN+rVV10": {"on_each_member's_sign": {"agree": 4, "disagree": 0}, "on_each_pair's_order": {"agree": 6, "disagree": 0}, "mean_difference": -169.0, "mean_absolute_difference_as_percent_of_the_mean_size": 106.9, "mean_absolute_difference_in_changes_between_members_as_percent_of_their_mean_size": 102.9}, "one-shot HSE06 against r²SCAN+rVV10": {"on_each_member's_sign": {"agree": 4, "disagree": 0}, "on_each_pair's_order": {"agree": 6, "disagree": 0}, "mean_difference": 40.0, "mean_absolute_difference_as_percent_of_the_mean_size": 25.2, "mean_absolute_difference_in_changes_between_members_as_percent_of_their_mean_size": 26.4}, "HSE06 against r²SCAN+rVV10": {"on_each_member's_sign": {"agree": 2, "disagree": 0}, "on_each_pair's_order": {"agree": 1, "disagree": 0}, "mean_difference": 53.7, "mean_absolute_difference_as_percent_of_the_mean_size": 23.5, "mean_absolute_difference_in_changes_between_members_as_percent_of_their_mean_size": 25.1}}}, {"quantity": "the energy of the change from the bare film, against free H2O at 0 K, in eV for each (H2O taken up)", "methods_and_checks": ["Single points, in VASP unless another code is named, on r²SCAN+rVV10 structures that the learned potential PET-MAD searched, at 0 K with static nuclei. One-shot HSE06 is HSE06's energy and levels on r²SCAN+rVV10's orbitals, without self-consistency. r²SCAN+rVV10's adsorption energies of water, with no vibrations, against 10 heats measured on oxides' powders: 39% off on average (our mark is 25%), and 10 are too large in size; the changes between them are 59% off (mark 50%), and 26 of 33 go the right way. This missed our marks. r²SCAN+rVV10's adsorption energies of water and ammonia, with no vibrations, against 6 from thermal desorption off single faces of TiO2 and MgO: 24% off on average (our mark is 25%), and 5 are too large in size; the changes between them are 40% off (mark 50%), and 6 of 6 go the right way. This met our marks. r²SCAN+rVV10's surface energies with water, against 7 measured on powders: 62% off on average (our mark is 25%), and 0 are too large in size; the changes between them are 92% off (mark 50%), and 13 of 17 go the right way. This missed our marks. A search with twice the effort, from another seed, found a lower form, by over 0.02 J/m², in 3 of 34 films with an ending or moved ions that keep their phase. The largest gain was 0.09 J/m², or 8% of their mean surface energy. The records give the forms so found, but a film with no such start may have missed as much."], "members": [{"member": "2 layers", "note": "Some of its molecules are on no cation, and its levels depend on how those are turned, so they aren't compared.", "r²SCAN+rVV10": -1.224, "r²SCAN": -1.087, "PBEsol": -1.099, "LDA": -1.46, "one-shot HSE06": -0.926, "HSE06": -0.93}, {"member": "3 layers", "note": "Some of its molecules are on no cation, and its levels depend on how those are turned, so they aren't compared.", "r²SCAN+rVV10": -1.252, "r²SCAN": -1.112, "PBEsol": -1.126, "LDA": -1.492, "one-shot HSE06": -0.95, "HSE06": -0.954}, {"member": "5 layers", "note": "Some of its molecules are on no cation, and its levels depend on how those are turned, so they aren't compared.", "r²SCAN+rVV10": -1.253, "r²SCAN": -1.112, "PBEsol": -1.125, "LDA": -1.492, "one-shot HSE06": -0.948}, {"member": "8 layers", "note": "Some of its molecules are on no cation, and its levels depend on how those are turned, so they aren't compared.", "r²SCAN+rVV10": -1.253, "r²SCAN": -1.112, "PBEsol": -1.125, "LDA": -1.492, "one-shot HSE06": -0.949}], "agreement": {"margin": 0.03, "all methods": {"on_each_member's_sign": {"agree": 4, "disagree": 0}, "on_each_pair's_order": {"agree": 0, "disagree": 0, "too_close_to_tell": 6}}, "r²SCAN against r²SCAN+rVV10": {"on_each_member's_sign": {"agree": 4, "disagree": 0}, "on_each_pair's_order": {"agree": 0, "disagree": 0, "too_close_to_tell": 6}, "mean_difference": 0.14, "mean_absolute_difference_as_percent_of_the_mean_size": 11.2, "mean_absolute_difference_in_changes_between_members_as_percent_of_their_mean_size": null}, "PBEsol against r²SCAN+rVV10": {"on_each_member's_sign": {"agree": 4, "disagree": 0}, "on_each_pair's_order": {"agree": 0, "disagree": 0, "too_close_to_tell": 6}, "mean_difference": 0.127, "mean_absolute_difference_as_percent_of_the_mean_size": 10.2, "mean_absolute_difference_in_changes_between_members_as_percent_of_their_mean_size": null}, "LDA against r²SCAN+rVV10": {"on_each_member's_sign": {"agree": 4, "disagree": 0}, "on_each_pair's_order": {"agree": 0, "disagree": 0, "too_close_to_tell": 6}, "mean_difference": -0.239, "mean_absolute_difference_as_percent_of_the_mean_size": 19.1, "mean_absolute_difference_in_changes_between_members_as_percent_of_their_mean_size": null}, "one-shot HSE06 against r²SCAN+rVV10": {"on_each_member's_sign": {"agree": 4, "disagree": 0}, "on_each_pair's_order": {"agree": 0, "disagree": 0, "too_close_to_tell": 6}, "mean_difference": 0.302, "mean_absolute_difference_as_percent_of_the_mean_size": 24.3, "mean_absolute_difference_in_changes_between_members_as_percent_of_their_mean_size": null}, "HSE06 against r²SCAN+rVV10": {"on_each_member's_sign": {"agree": 2, "disagree": 0}, "on_each_pair's_order": {"agree": 0, "disagree": 0, "too_close_to_tell": 1}, "mean_difference": 0.296, "mean_absolute_difference_as_percent_of_the_mean_size": 23.9, "mean_absolute_difference_in_changes_between_members_as_percent_of_their_mean_size": null}}}, {"quantity": "the mean surface stress, in N/m", "methods_and_checks": ["Single points, in VASP unless another code is named, on r²SCAN+rVV10 structures that the learned potential PET-MAD searched, at 0 K with static nuclei. One-shot HSE06 is HSE06's energy and levels on r²SCAN+rVV10's orbitals, without self-consistency. It hasn't been checked against measurements. A search with twice the effort, from another seed, found a lower form, by over 0.02 J/m², in 3 of 34 films with an ending or moved ions that keep their phase. The largest gain was 0.09 J/m², or 8% of their mean surface energy. The records give the forms so found, but a film with no such start may have missed as much."], "members": [{"member": "2 layers", "note": "Some of its molecules are on no cation, and its levels depend on how those are turned, so they aren't compared.", "r²SCAN+rVV10": 1.4}, {"member": "3 layers", "note": "Some of its molecules are on no cation, and its levels depend on how those are turned, so they aren't compared.", "r²SCAN+rVV10": 1.45}, {"member": "5 layers", "note": "Some of its molecules are on no cation, and its levels depend on how those are turned, so they aren't compared.", "r²SCAN+rVV10": 1.46}, {"member": "8 layers", "note": "Some of its molecules are on no cation, and its levels depend on how those are turned, so they aren't compared.", "r²SCAN+rVV10": 1.43}]}]}